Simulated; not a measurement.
{"property": "capture of carriers at a defect's level", "host": "hexagonal La₂O₃", "formula": "La2O3", "space_group": "P-3m1", "defect": "Mn on a site of La", "symbol": "Mn_La", "level": "(+1/0)", "method": "Every value is calculated by DFT, and not measured, in our plane-wave PAW DFT code. Each is under its method's name: the screened hybrid HSE06; DD-r²SCAN, which is r²SCAN with a share of 1/ε∞ = 0.225 of unscreened exact exchange; the middle-range hybrid HISS; or plain r²SCAN, whose gap is too narrow. The cell has 120 sites, on r²SCAN's lattice, with one mean-value k-point and smooth cutoffs centred on 510 eV (HSE06 and HISS) and 540 eV (DD-r²SCAN and r²SCAN). Each charge's start came from a search of many sites, shapes and spins in r²SCAN and HSE06. HSE06 relaxed those starts. To find two states that a downhill path joins, one charge's structure is then given the other charge and relaxed. Each method relaxed both states at those spins, and followed each along the line through the minima, with closed shells kept unpolarised. Lower electronic states were searched for at both minima's structures, and not at the other points. The points take a looser SCF tolerance than the default, which moved a test's energy by under 0.2 meV. Where the carrier leaves its orbital on the defect, the difference of the two curves is extended as a straight line. Levels have Kumagai and Oba's correction (Phys. Rev. B 89, 195205), and count from that method's own band edges. The ions beyond the cell are added, as a second vibration that a point charge displaces, to the relaxation energies, Huang–Rhys factors, light, barriers and cross-sections. Cross-sections follow Alkauskas, Yan and Van de Walle (Phys. Rev. B 90, 075202), on each method's anharmonic curves. All take HSE06's electron–phonon coupling with the bands within 26 meV of the edge, uncorrected for the cell's charge, and a point charge's Sommerfeld factor at HSE06's harmonic mean mass. That analysis is by our own code. There is no spin–orbit coupling, dispersion term, vibrational entropy or narrowing of the gap by vibrations.", "lab_check": {"result": "This kind missed most of the marks that were set before it was compared with measurements. Only its levels passed. The figures are HSE06's, mostly for Si, Ge and GaN, and no gate oxide or silicon nitride was checked.", "levels": "Passed in HSE06 and DD-r²SCAN, and missed in the other two. 55 of 57 were found, and missed by 0.13 eV on average (10% of the gap), and by up to 0.67. DD-r²SCAN's missed by 0.13, HISS's by 0.18 and r²SCAN's by 0.28. Differences within a host missed by 0.14 eV, which is 90% of their mean size, though those over 0.2 eV had the right sign in 93% of pairs. The only three in oxides (Ga₂O₃ and ZnO) were all about 0.4 eV too shallow (34 to 71% of their depth). HSE06's gaps of GaN and AlN are 8% too narrow, and the other hybrids' 5 to 16% too wide. Oxides' gaps may be further off.", "relaxation_energies": "Missed. 20 were too large by 0.17 eV on average (53% of the measured mean), as an offset and not a factor, and the other hybrids' were larger still. In GaN about 0.07 eV of that comes from how the measured ones are defined. Changes within a host were good to 28%, and those over 0.1 eV had the right sign in 96% of pairs. Ten phonon energies were 37% too low, largely as they leave out the ions beyond the cell.", "light": "Missed. All 16 energies were too low, by 0.45 eV on average (17%; DD-r²SCAN's missed by 12% and HISS's by 11%) and by up to 1.3 in ZnO, though changes over 0.2 eV within a host all had the right sign. Ten widths in GaN were within 11% on average, but their order was unreliable.", "cross_sections": "Missed badly. 30 of 44 got a value. The 16 that release under three times their relaxation energy were off by a median factor of 10, and by up to 10⁵. The other 14 were off by a median factor of about 6,000, and by up to 10¹⁰ or more, nearly all too low, as were all 7 at attractive centres.", "barriers": "Missed. The cross-sections' own had a value for only 11, which missed by 0.02 eV on average, or as much as their size. Of the 16 classical barriers on the curves, 8 were under 0.1 eV, and the rest were 0.12 to 2.3 eV. So a high barrier or a small cross-section here doesn't show that the real capture is slow."}, "known_error": "A random sample, of 69 levels of 25 defects, was repeated in HSE06 in a cell about twice as large, at one k-point. In gaps over 2 eV the levels moved by 0.3% of the gap on average, the relaxation energies by 1.5% of their mean and the barriers by 5% of theirs. In narrower gaps those were 1.3%, 7% and 27%, the last mostly in a few cases. Cross-sections typically moved under twofold, but at worst by over 10⁵ (in Ge). By the later, fuller set of those repeats, about one in nine distances between the minima, and one in seven Huang–Rhys factors, moved by 10% or more. Searching 26 crossings in all coordinates changed their barriers by about 20% of their mean, and lowered 5 by over 0.1 eV. In a small cell, VASP's HSE06 repeated 172 sums of the two relaxation energies to 0.3% of their mean in the wider gaps, and to 0.5% in the narrower. In one more it ended in another electronic state, and was 55% higher. A barrier that rests on an extended curve is rough. Searching 47 defects again, with three times the random moves, found a state that was over 0.1 eV lower at 5 of their 154 stable charges (3%), all in oxides.", "definitions": "Q is the mass-weighted distance along the straight line from the higher charge's minimum (x = 0) to the lower's (x = 1). A charge's relaxation energy is its energy at the other's structure above its own minimum. Its phonon energy is from the cell's curvature along Q about that minimum, and its Huang–Rhys factor counts the phonons in its relaxation. A barrier on the curves is the least classical energy at which the two states meet, with the carrier at its band's edge. Tunnelling or a crossing off the line can make a real activation energy far lower, and a repulsive centre's field adds to it. Marcus's is (released − λ)²/4λ, for the mean relaxation energy λ, where the two are within twofold. A capture is inverted if it releases more than the final charge's relaxation energy. Light's energies are vertical ones, between the level and that band's edge. They're given where they lie in the gap and both charges keep the carrier on the defect, and don't show that it glows. A width is at half height, for a Gaussian. It takes one vibration along the line for all those in the cell, and so is narrower than they would give wherever soft and stiff ones both take part. A cross-section is for direct capture by many phonons alone, into one final structure, and is the coefficient over √(3kT/m), with the density-of-states mass. It leaves out capture through excited or hydrogen-like states, other vibrations, Auger capture and light, so a real one can be far larger. The carrier is taken to be in its band, though many oxides trap holes by themselves. A host's atom between the sites, with an empty site beside it, has sometimes just swung aside by about 1 Å, with its bonds whole. A small v is a vacancy.", "notes_with_values_in_HSE06_unless_they_name_another_method": ["In this host HSE06 traps a hole with no defect, about 0.29 eV from its band's edge. So a defect binds one only by as much as its level is deeper than that.", "Some of these results are doubtful; see the notes after them."], "band_gap_eV": {"HSE06": 5.24, "DD-r²SCAN": 6.03, "HISS": 5.89, "r²SCAN": 4.23}, "level_above_valence_band_eV": {"HSE06": 1.68, "DD-r²SCAN": 1.99, "HISS": 1.83, "r²SCAN": 1.49}, "distance_between_the_minima_u½Å": {"HSE06": 3.12, "DD-r²SCAN": 2.92, "HISS": 2.94, "r²SCAN": 2.86}, "longest_move_of_an_atom_Å": {"HSE06": 0.27, "DD-r²SCAN": 0.26, "HISS": 0.26, "r²SCAN": 0.25}, "part_of_each_relaxation_energy_from_ions_beyond_the_cell_eV": 0.31, "states": [{"charge": 1, "net_spin_μB": 3, "structure_in_HSE06": "One Mn lies 0.80 Å from a 7-fold site of La, with 4 O at 1.75 to 1.83 Å.", "relaxation_energy_eV": {"HSE06": 1.47, "DD-r²SCAN": 1.49, "HISS": 1.56, "r²SCAN": 1.29}, "phonon_energy_meV": {"HSE06": 35, "DD-r²SCAN": 38, "HISS": 39, "r²SCAN": 35}, "Huang_Rhys_factor": {"HSE06": 38.0, "DD-r²SCAN": 36.0, "HISS": 37.0, "r²SCAN": 33.0}}, {"charge": 0, "net_spin_μB": 4, "structure_in_HSE06": "One Mn lies 0.74 Å from a 7-fold site of La, with 4 O at 1.78 to 1.98 Å.", "relaxation_energy_eV": {"HSE06": 1.65, "DD-r²SCAN": 1.69, "HISS": 1.77, "r²SCAN": 1.43}, "phonon_energy_meV": {"HSE06": 33, "DD-r²SCAN": 35, "HISS": 36, "r²SCAN": 33}, "Huang_Rhys_factor": {"HSE06": 46.0, "DD-r²SCAN": 44.0, "HISS": 46.0, "r²SCAN": 39.0}}], "electron_capture": {"reaction": "Mn_La(+1) + e⁻ → Mn_La(0)", "centre": "attractive", "energy_released_eV": {"HSE06": 3.56, "DD-r²SCAN": 4.04, "HISS": 4.06, "r²SCAN": 2.74}, "barrier_rests_on_an_extended_curve_in": "HSE06, DD-r²SCAN, HISS and r²SCAN", "Marcus's_barrier_eV": {"HSE06": 0.64, "DD-r²SCAN": 0.94, "HISS": 0.86, "r²SCAN": 0.35}, "emitted_light_eV": {"HSE06": 1.91, "DD-r²SCAN": 2.35, "HISS": 2.29, "r²SCAN": 1.31}, "its_width_at_0_K_eV": {"HSE06": 0.61, "DD-r²SCAN": 0.64, "HISS": 0.66, "r²SCAN": 0.56}, "absorbed_light_that_frees_the_carrier_eV": {"HSE06": 5.03, "DD-r²SCAN": 5.53, "HISS": 5.62, "r²SCAN": 4.03}, "doubts_on_the_cross_section": "The coupling is that of one of several orbitals of nearly the same energy, so the carrier's own may differ. An attractive centre often captures much faster through its hydrogen-like states.", "direct_multiphonon_cross_section_at_300_K_cm²": {"HSE06": 1.6e-21, "DD-r²SCAN": 3.4e-24, "HISS": 2.7e-23, "r²SCAN": 9.5e-19}, "its_range_among_the_hybrids_in_decades": 2.7, "in_HSE06": {"coupling_eV_per_u½Å": 0.0059, "coupling_taken_at": "Mn_La(0)", "Sommerfeld_factor_at_300_K": 6.4, "coefficient_at_300_K_cm³_per_s": 1.8e-14, "cross_section_cm²": {"150 K": 8.7e-23, "450 K": 2.4e-20}, "its_activation_energy_near_300_K_eV": 0.16}}, "hole_capture": {"reaction": "Mn_La(0) + h⁺ → Mn_La(+1)", "centre": "neutral", "energy_released_eV": {"HSE06": 1.68, "DD-r²SCAN": 1.99, "HISS": 1.83, "r²SCAN": 1.49}, "barrier_rests_on_an_extended_curve_in": "HSE06, DD-r²SCAN, HISS and r²SCAN", "barrier_on_the_curves_eV": {"HSE06": 0.01, "DD-r²SCAN": 0.06, "HISS": 0.02, "r²SCAN": 0.01}, "Marcus's_barrier_eV": {"HSE06": 0.0, "DD-r²SCAN": 0.03, "HISS": 0.0, "r²SCAN": 0.0}, "emitted_light_eV": {"HSE06": 0.21, "DD-r²SCAN": 0.5, "HISS": 0.27, "r²SCAN": 0.2}, "absorbed_light_that_frees_the_carrier_eV": {"HSE06": 3.33, "DD-r²SCAN": 3.68, "HISS": 3.6, "r²SCAN": 2.92}, "direct_multiphonon_cross_section_at_300_K_cm²": {"HSE06": 1.4e-15, "DD-r²SCAN": 3.6e-16, "HISS": 1.1e-15, "r²SCAN": 1.3e-15}, "its_range_among_the_hybrids_in_decades": 0.6, "in_HSE06": {"coupling_eV_per_u½Å": 0.007, "coupling_taken_at": "Mn_La(+1)", "Sommerfeld_factor_at_300_K": 1.0, "coefficient_at_300_K_cm³_per_s": 1.1e-08, "cross_section_cm²": {"150 K": 2e-15, "450 K": 1.1e-15}, "its_activation_energy_near_300_K_eV": -0.01}}, "agreement_between_methods": {"the_level_lies": {"in the gap's lower half": "HSE06, DD-r²SCAN, HISS and r²SCAN"}, "the_lower_barrier_on_the_curves_is": {"the hole's": "HSE06, DD-r²SCAN, HISS and r²SCAN"}, "the_electron's_capture_is": {"inverted": "HSE06, DD-r²SCAN, HISS and r²SCAN"}, "the_hole's_capture_is": {"inverted": "HSE06, DD-r²SCAN, HISS and r²SCAN"}, "range_of_λ_among_the_hybrids_as_percent_of_its_mean": 6}, "atoms_in_HSE06": {"orbital_that_takes_the_carrier": "By Löwdin's projections at x = 0.5 and one k-point, which can make like atoms differ, it has 49% on Mn1 (mostly d), 16% on O3 (mostly p), 16% on O2 (mostly p) and 8% on O4 (mostly p), and 1% on the half of the atoms that is furthest from the defect.", "bonds_and_near_distances_that_change_most_Å_from_+1_to_0": ["O3–La4 2.706 → 2.460", "O2–La5 2.700 → 2.467", "O3–Mn1 1.780 → 1.981", "O2–Mn1 1.778 → 1.965", "La4–O7 2.658 → 2.813", "La3–O3 2.685 → 2.542"], "columns": "atom | place at x = 0, in Å from the defect's middle | move to x = 1, in Å | moments at x = 0 and 1, in μB | Bader charges likewise", "nearest_atoms": ["Mn1 | 0.00 0.00 0.00 | 0.06 -0.01 0.06 | 2.69 3.63 | 1.92 1.75", "O1 | 0.00 0.00 -1.75 | 0.05 -0.01 0.04 | 0.03 0.01 | -1.20 -1.24", "O2 | 1.60 0.75 0.18 | 0.17 0.20 -0.05 | 0.07 0.08 | -1.23 -1.38", "O3 | 0.16 -1.76 0.17 | -0.10 -0.23 -0.05 | 0.07 0.09 | -1.24 -1.38", "O4 | -1.57 0.92 0.12 | -0.08 0.03 0.00 | 0.08 0.08 | -1.31 -1.38", "La1 | -1.99 1.15 -2.44 | 0.03 -0.03 0.06 | 0.01 0.01 | 2.14 2.14", "La2 | 2.07 1.10 -2.43 | 0.00 0.03 0.04 | 0.01 0.01 | 2.15 2.14", "La3 | 0.07 -2.34 -2.45 | -0.02 0.00 0.05 | 0.01 0.01 | 2.15 2.14", "O5 | -2.22 -1.32 2.36 | 0.03 0.00 0.03 | 0.00 0.00 | -1.44 -1.45", "O6 | 0.05 2.59 2.35 | 0.01 -0.04 0.02 | 0.00 0.00 | -1.44 -1.45", "La4 | -1.93 -3.36 0.82 | 0.04 0.01 -0.04 | 0.00 0.01 | 2.15 2.15", "La5 | 1.95 3.35 0.83 | 0.01 -0.03 -0.04 | 0.00 0.01 | 2.16 2.15", "O7 | -3.83 -4.53 2.27 | -0.07 -0.05 0.05 | 0.00 0.00 | -1.46 -1.47"]}, "curves_in_HSE06": {"columns": "x | Q in u½Å | the cell's energy in eV above its own minimum, of Mn_La(+1) | of Mn_La(0). Brackets mark a point that the curve leaves out, as one charge's electrons are changing their state there or before it, and a dash one that wasn't obtained.", "points": ["-1.22 | -3.80 | 2.623 | –", "-0.92 | -2.87 | 1.419 | –", "-0.62 | -1.94 | 0.618 | –", "-0.32 | -1.01 | 0.159 | (2.244)", "0.00 | 0.00 | 0.000 | 1.342", "0.25 | 0.78 | 0.086 | 0.739", "0.50 | 1.56 | 0.328 | 0.321", "0.75 | 2.34 | 0.699 | 0.078", "1.00 | 3.12 | 1.167 | 0.000", "1.33 | 4.15 | (1.742) | 0.133", "1.71 | 5.33 | – | 0.592", "2.09 | 6.54 | – | 1.396", "2.50 | 7.81 | – | 2.597"]}, "host_crystal": {"primitive_cell_Å": ["3.9352 0.0000 0.0000", "-1.9676 3.4080 0.0000", "0.0000 0.0000 6.1270"], "supercell_matrix": [[2, 4, 0], [2, -2, 0], [-1, -2, -2]], "nearest_image_Å": 13.6, "means_over_directions_in_r²SCAN": {"optical_permittivity": 4.45, "static_permittivity": 26.2, "mean_longitudinal_optical_phonon_meV": 64}, "masses_of_one_band_and_valley_in_HSE06": {"electron": {"density_of_states": 1.0, "harmonic_mean": 1.0}, "hole": {"density_of_states": 2.3, "harmonic_mean": 1.9}}}, "notes_on_the_results": {"notes_with_values_in_HSE06_unless_they_name_another_method": ["Mn_La(+1) is never the lowest charge (a negative U), by at least 0.10 eV: +2 and 0 are equal at 1.44 eV from the valence band's edge.", "This Mn_La(0) lies 0.34 eV above the lowest that was found at that charge, and so is metastable. The level between the two charges' lowest states is at 1.34 eV from the valence band's edge."]}, "run_times": ["HSE06 relaxation and search for lower electronic states in our DFT code, 4 runs (120 atoms): 27 to 53 s each on one H100.", "HSE06 in our DFT code: both charges' relaxations, the points of both curves, and the searches for lower electronic states (120 atoms): 264 s on one H100.", "HSE06 relaxation of the perfect supercell, and band edges in the primitive cell, in our DFT code (120 atoms): 19 s on one H200.", "HSE06 electron–phonon couplings with the band edges in our DFT code (120 atoms): 246 s on one H100.", "DD-r²SCAN in our DFT code: both charges' relaxations, the points of both curves, and the searches for lower electronic states (120 atoms): 393 s on one H100.", "DD-r²SCAN relaxation of the perfect supercell, and band edges in the primitive cell, in our DFT code (120 atoms): 19 s on one H200.", "HISS in our DFT code: both charges' relaxations, the points of both curves, and the searches for lower electronic states (120 atoms): 357 s on one H100.", "HISS relaxation of the perfect supercell, and band edges in the primitive cell, in our DFT code (120 atoms): 31 s on one H200.", "r²SCAN in our DFT code: both charges' relaxations, the points of both curves, and the searches for lower electronic states (120 atoms): 1,476 s on 32 vCPUs (AMD EPYC 9755).", "r²SCAN relaxation of the perfect supercell, and band edges in the primitive cell, in our DFT code (120 atoms): 18 s on 32 vCPUs (AMD EPYC)."]}